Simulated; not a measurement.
{"formula": "CsNbB2O6", "space_group": "Pmn2_1", "property": "quasiparticle band gap", "method": {"name": "G₀W₀ from r²SCAN, without phonons or spin–orbit coupling, but for the values that name the coupling", "program": "dft", "known_error": "In our tests on 47 oxides of early transition metals, G₀W₀ from r²SCAN was nearly always too wide: by 0.3 eV on average against ten band gaps, and by 1.2 against 37 edges of absorption. With Ti, V or Cr that is probably partly because our basis is incomplete."}, "notes": ["For the gap with spin–orbit coupling, each band edge is moved as the coupling moves it in r²SCAN.", "Excitons absorb light below this gap: by some tens of meV in a covalent semiconductor, by up to several tenths of an eV in an oxide, and by 1 to 4 eV where molecular ions or separate groups, such as NO₂⁻ or VO₄³⁻, hold them.", "The DFT code gives the quasiparticle levels, and our own scripts extrapolate them in plane waves and k-points and interpolate them onto a denser mesh of k-points.", "Coordinates of k are in the reciprocal axes of the conventional cell."], "structure": {"cell": {"a": 7.579, "b": 3.996, "c": 9.766}, "sites": [["Cs", "2a", 0, 0.0305, 0], ["Nb", "2a", 0, 0.3859, 0.3897], ["B", "4b", 0.1632, 0.5111, 0.678], ["O", "2a", 0, 0.5346, 0.7439], ["O", "2a", 0, 0.937, 0.3889], ["O", "4b", 0.1765, 0.4408, 0.5429], ["O", "4b", 0.191, 0.4346, 0.2551]], "relaxed_in": "r²SCAN", "starting_structure": "a measured one from the Crystallography Open Database"}, "values": {"band_gap_eV": 5.81, "gap_type": "indirect", "valence_top_at": "zone-boundary point k = (0, 0.5, 0)", "conduction_bottom_at": "Γ", "least_direct_gap_eV": 6.12, "least_direct_gap_at": "Γ", "numerical_error_eV": 0.08, "quasiparticle_weight_at_valence_top": 0.76, "quasiparticle_weight_at_conduction_bottom": 0.8, "gap_between_the_same_states_in_r²SCAN_eV": 3.81, "gap_between_the_same_states_with_bare_exchange_eV": 14.1, "band_gap_with_spin_orbit_eV": 5.8, "least_direct_gap_with_spin_orbit_eV": 6.11}, "ground_state": {"method": "r²SCAN", "program": "dft", "energy_above_hull_meV_per_atom": 0, "band_gap_eV": 3.81, "magnetic_order": "none"}, "notes_on_the_results": {"notes": ["On 20 k-points, with the screening and the empty bands cut off at 100 eV, G₀W₀'s gap is an unconverged 5.55 eV. Extrapolating the mesh, from 8 and 20 points, changes that by 0.00 eV. Extrapolating the basis, by runs with harder PAW files and cutoffs of up to 260 eV on a coarser mesh, and by a remainder that is fitted to higher cutoffs in small cells, changes it by +0.26 eV. The numerical error is about ±0.08 eV, mostly from the basis.", "Spin–orbit coupling changes r²SCAN's gap by under 0.02 eV."]}, "run_times": {"this_property": ["G₀W₀@r²SCAN quasiparticle energies with their ground state, 4 runs (20 atoms): from 14 s (2 k-points, 736 bands, 100 eV screening cutoff) to 94 s (8 k-points, 736 bands, 100 eV screening cutoff) on 4 vCPUs, summing to 4.4 min.", "G₀W₀@r²SCAN quasiparticle energies with their ground state, 2 runs (20 atoms): 49 s (20 k-points, 736 bands, 100 eV screening cutoff) and 66 s (2 k-points, 2,879 bands, 260 eV screening cutoff) on 16 vCPUs (AMD EPYC).", "r²SCAN single point with band energies (20 atoms, 36 k-points, bands at 8 k-points): 20 s on 4 vCPUs (AMD EPYC).", "r²SCAN+SOC single point with band energies (20 atoms, 36 k-points, with a search for the band edges over many further k-points): 30 s on 16 vCPUs (AMD EPYC).", "Together these used 58 vCPU-minutes."]}}